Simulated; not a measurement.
{"formula": "Fe2P2O7", "space_group": "P2_1/c", "property": "magnetic ordering temperature, exchange couplings and magnons", "method": {"name": "r²SCAN+U (U = 2.5 eV on Fe) fit to collinear orders' energies, with a classical Monte Carlo", "program": "The DFT code and UppASD 6.0.2", "known_error": "On oxides and fluorides with a U it was mostly too low, and came within a quarter of the measured ordering temperature for 7 of 9 in our first test but only 1 of 11 in a second, where it gave 0.1 to 2 times the measured one, and it was far too high for a ferromagnetic iodide."}, "notes": ["The couplings are from the energies of collinear orders, with the relaxed crystal held. 23 runs were made, in cells of up to 44 atoms. The k-meshes have 20 to 40 points.", "The magnons are from linear spin-wave theory without anisotropy.", "The Curie–Weiss temperature is much rougher than an ordering temperature, and can have the wrong sign where couplings compete.", "A coupling's neighbours are the number of such pairs that an atom of its first site has, on average.", "With the same couplings, quantum spins S would have mean-field and Curie–Weiss temperatures (S + 1)/S times as large as these classical ones.", "With a U the couplings and magnons may still be too strong. Classical spins order too low, which can hide that in the temperature.", "The remaining notes are on the crystal's structure and ground state.", "In our tests on oxides, the gap in r²SCAN with a U missed measured ones by 0.5 eV on average, and was about as often too wide as too narrow.", "r²SCAN+U can choose the wrong magnetic order, or give one to a crystal that really has none."], "caution": "The crystal's structure or ground state is in some doubt; see the notes after the results.", "values": {"neel_temperature_K": 11, "mean_field_temperature_K": 18, "curie_weiss_temperature_K": -0.99, "model_keeps_the_order": true, "magnon_bandwidth_meV": 3.6, "fastest_magnon_speed_km_per_s": 0.83, "slowest_magnon_speed_km_per_s": 0.19, "mean_spins_with_what_they_induce_μB": {"Fe": 4.0}, "chief_couplings": [{"pair": "Fe–Fe", "distance_Å": 3.3, "neighbours": 2, "spins": "parallel", "J_meV": 1.29}, {"pair": "Fe–Fe", "distance_Å": 3.51, "neighbours": 1, "spins": "opposed", "J_meV": -0.05}, {"pair": "Fe–Fe", "distance_Å": 5.32, "neighbours": 2, "spins": "parallel", "J_meV": -0.07}, {"pair": "Fe–Fe", "distance_Å": 5.32, "neighbours": 2, "spins": "opposed", "J_meV": 0.03}, {"pair": "Fe–Fe", "distance_Å": 5.38, "neighbours": 1, "spins": "opposed", "J_meV": -1.09}, {"pair": "Fe–Fe", "distance_Å": 6.41, "neighbours": 2, "spins": "opposed", "J_meV": -0.62}, {"pair": "Fe–Fe", "distance_Å": 6.64, "neighbours": 2, "spins": "parallel", "J_meV": -0.14}, {"pair": "Fe–Fe", "distance_Å": 6.69, "neighbours": 1, "spins": "opposed", "J_meV": -0.08}]}, "structure": {"cell": {"a": 4.509, "b": 9.991, "c": 5.459, "beta": 97.06}, "sites": [["Fe", "4e", 0.3853, 0.1568, 0.5992], ["P", "4e", 0.1444, 0.6104, 0.3452], ["O", "2a", 0, 0, 0], ["O", "4e", 0.1114, 0.2004, 0.2603], ["O", "4e", 0.288, 0.5381, 0.1432], ["O", "4e", 0.3793, 0.6812, 0.524]], "relaxed_in": "r²SCAN+U (U = 2.5 eV on Fe)", "starting_structure": "a measured one from the Crystallography Open Database"}, "ground_state": {"method": "r²SCAN+U", "program": "dft", "energy_above_hull_meV_per_atom": 0, "magnetic_order": "antiferromagnetic"}, "notes_on_the_results": {"notes": ["They are fitted to E = −Σ J e·e over pairs of unit vectors, so a positive J favours parallel spins. There are 14 couplings, out to 7.0 Å, which take in those of longer bonds. Of the couplings, 6 are too small to tell from none, and taken as none. The fit has no separate term for 2 bonds within that reach. The fit misses the energies by 0.04 meV per spin, where those energies span 4.7 meV per spin.", "All of one atom's couplings add up to: Fe +4.54 meV. In such a sum each counts as positive where it favours this order. In the model, parallel spins lie 2.4 meV per spin above this order, with the structure held.", "In the model this order is stable against every small turn, so no spiral, canting or other order lies lower.", "The remaining notes are on the crystal's structure and ground state.", "Its volume ends 7% larger than in the measured structure from which it began, which is beyond the usual error."]}, "run_times": {"this_property": ["r²SCAN+U single point, 3 runs (22 atoms, 40 k-points, spin-polarised): 27 to 35 s each on 4 vCPUs (AMD EPYC), summing to 96 s.", "r²SCAN+U single point, 20 runs (spin-polarised): from 9 s to 27 s (both of those: 44 atoms, 20 k-points) on 16 vCPUs, summing to 6.1 min.", "UppASD, classical Heisenberg Monte Carlo temperature scan with the model's ground state and spin waves (4 spins and 26 couplings per cell, supercells of some thousands of spins): 20 s on 16 vCPUs (AMD EPYC).", "Together these used 1.8 vCPU-hours."]}}